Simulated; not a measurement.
{"series": "Re adatoms on faces of Co", "what_changes": "the face", "about": "These values are gathered from the members' own records, and the series may have further members that aren't given here. A pair of members is compared in the methods that have both. The methods disagree on it if two put it in opposite orders, each by more than any stated margin, and it's otherwise too close to tell if one is within that margin. Signs are counted likewise. A percentage is null where the mean size is within the margin. Agreement between methods doesn't show that they're right.", "quantities": [{"quantity": "barrier for hopping, in the easiest direction, in eV", "methods_and_checks": ["Plane-wave PAW in the DFT code. Sites and paths were searched on a learned potential that was corrected to each member's first method, and were converged in every semilocal one, while any hybrid's values are single points. A barrier for hopping is the highest saddle on the lowest route that was found from the adatom's lowest site to a copy of it, less that site's energy. On flat faces, mostly of metals, r²SCAN+rVV10's barriers have a median error of 26% against 87 measurements, which misses our mark of 20%."], "members": [{"member": "Co(0001)", "note": "Its own record lists a doubt.", "RPBE": 0.275, "r²SCAN+rVV10": 0.146}, {"member": "Co(10-10)", "note": "Its own record lists a doubt.", "RPBE": 0.218, "r²SCAN+rVV10": 0.118}, {"member": "fcc Co(100)", "note": "Its own record lists a doubt.", "RPBE": 1.03, "r²SCAN+rVV10": 0.767}, {"member": "fcc Co(111)", "note": "Its own record lists a doubt.", "RPBE": 0.293, "r²SCAN+rVV10": 0.036}], "agreement": {"margin": 0.02, "r²SCAN+rVV10 against RPBE": {"on_each_member's_sign": {"agree": 4, "disagree": 0}, "on_each_pair's_order": {"agree": 4, "disagree": 1, "too_close_to_tell": 1}, "mean_difference": -0.187, "mean_absolute_difference_as_percent_of_the_mean_size": 41.2, "mean_absolute_difference_in_changes_between_members_as_percent_of_their_mean_size": 25.1}}}, {"quantity": "adsorption energy, in eV", "methods_and_checks": ["Plane-wave PAW in the DFT code. Sites and paths were searched on a learned potential that was corrected to each member's first method, and were converged in every semilocal one, while any hybrid's values are single points. An adsorption energy is from the clean slab and the free atom, and is negative where the atom binds. Against 26 measured adsorption energies of metal atoms, nearly all on metals, r²SCAN+rVV10's median error is 26% (0.53 eV; always guessing the measured median gives 15%), and it binds too strongly in 21. That misses our mark of 10%."], "members": [{"member": "Co(0001)", "note": "Its own record lists a doubt.", "RPBE": -3.832, "r²SCAN+rVV10": -4.31}, {"member": "Co(10-10)", "note": "Its own record lists a doubt.", "RPBE": -4.352, "r²SCAN+rVV10": -5.002}, {"member": "fcc Co(100)", "note": "Its own record lists a doubt.", "RPBE": -4.314, "r²SCAN+rVV10": -4.419}, {"member": "fcc Co(111)", "note": "Its own record lists a doubt.", "RPBE": -3.949, "r²SCAN+rVV10": -4.569}], "agreement": {"margin": 0.02, "r²SCAN+rVV10 against RPBE": {"on_each_member's_sign": {"agree": 4, "disagree": 0}, "on_each_pair's_order": {"agree": 5, "disagree": 1}, "mean_difference": -0.463, "mean_absolute_difference_as_percent_of_the_mean_size": 11.3, "mean_absolute_difference_in_changes_between_members_as_percent_of_their_mean_size": 92.3}}}]}